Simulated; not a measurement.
{"formula": "TlAgSr2Br6", "space_group": "R3", "property": "relaxed structure and formation energy", "method": {"name": "r²SCAN+rVV10", "program": "our DFT code"}, "notes": ["A learned potential took the relaxation's first steps, and DFT finished it. No distortion of lower symmetry was looked for, except any that an order of spins or orbitals brings, so the crystal may be unstable against one.", "The values with spin–orbit coupling rest on a further run, with no atom moved. All the others leave it out. In our tests on six compounds, our DFT code and VASP differed by 0.01 eV per atom on average in the coupling's effect on the formation energy.", "The hull is built from a list of measured and predicted phases of these elements, in the same method. Most of those were relaxed by a learned potential and then loosely by DFT, which in a few left the potential's cell as it was.", "In our tests the cohesive energies of 22 transition metals missed by 0.4 eV per atom on average, and a compound carries its elements' errors in proportion.", "Without spin–orbit coupling, which lowers free atoms of Tl, Pb, Bi and Po, the cohesive energy is too high.", "A label such as Sr1 counts that element's sites, in the structure's order.", "Our list of phases has no other structure of this formula, so none was compared.", "r²SCAN+rVV10 puts Cu's and Ag's filled d levels too high, so such a compound's gap is typically 1 to 2 eV too narrow, and can close.", "With spin–orbit coupling a gap in r²SCAN+rVV10 is usually too narrow, so it needn't be nearer the real one than the gap without."], "structure": {"cell": {"a": 7.659, "c": 20.608}, "sites": [["Tl", "3a", 0, 0, 0], ["Ag", "3a", 0, 0, 0.4863], ["Sr", "3a", 0, 0, 0.2913], ["Sr", "3a", 0, 0, 0.8024], ["Br", "9b", 0.0148, 0.3321, 0.555], ["Br", "9b", 0.0262, 0.6327, 0.0593]], "relaxed_in": "r²SCAN+rVV10", "before_relaxation": {"source": "a calculated one from the Alexandria database", "space_group": "R3", "cell": {"a": 7.778, "c": 21.06}, "sites": [["Tl", "3a", 0, 0, 0], ["Ag", "3a", 0, 0, 0.4892], ["Sr", "3a", 0, 0, 0.2934], ["Sr", "3a", 0, 0, 0.8018], ["Br", "9b", 0.0143, 0.3378, 0.5551], ["Br", "9b", 0.0286, 0.6352, 0.0609]]}}, "values": {"formation_energy_eV_per_atom": -1.664, "energy_above_hull_meV_per_atom": 81, "cohesive_energy_eV_per_atom": 3.49, "band_gap_eV": 3.58, "gap_is_direct": false, "least_direct_gap_eV": 3.89, "density_g_per_cm3": 4.6, "volume_Å3_per_atom": 34.9, "magnetic_order": "none", "formation_energy_with_spin_orbit_eV_per_atom": -1.644, "band_gap_with_spin_orbit_eV": 3.42, "least_direct_gap_with_spin_orbit_eV": 3.68, "dimensions_of_bonding": 3, "is_polar": true, "nearest_neighbours_Å": {"Ag–Br": 2.86, "Sr–Br": 3.0, "Tl–Br": 3.16}, "neighbours": {"Tl": "6 Br (3 at 3.16 and 3 at 3.40 Å) [TlBr₆ octahedron, angles 79 to 106°]", "Ag": "6 Br (3 at 2.86 and 3 at 2.95 Å) [AgBr₆ octahedron, angles 82 to 98°]", "Sr1": "6 Br (3 at 3.03 and 3 at 3.06 Å) [SrBr₆ octahedron, angles 78 to 99°]", "Sr2": "6 Br (3 at 3.00 and 3 at 3.07 Å) [SrBr₆ octahedron, angles 81 to 95°]", "Br1": "1 Ag at 2.86 Å, 2 Sr at 3.03 and 3.07 Å and 1 Tl at 3.40 Å", "Br2": "1 Ag at 2.95 Å, 2 Sr at 3.00 and 3.06 Å and 1 Tl at 3.16 Å"}, "lowest_mixture_of_other_formulas": [{"formula": "TlSr2Br5", "space_group": "P2_1/c", "share_of_atoms": 0.8, "formation_energy_eV_per_atom": -2.073, "structure_is_from": "the Materials Project"}, {"formula": "AgBr", "space_group": "Fm-3m", "share_of_atoms": 0.2, "formation_energy_eV_per_atom": -0.436, "structure_is_from": "the Materials Project"}], "energy_above_that_mixture_meV_per_atom": 81}, "notes_on_the_results": {"notes": ["Through its 6 Br, Tl shares a face with 1 Sr, edges with 3 Sr, and corners with 6 Ag and 3 Sr. Through its 6 Br, Ag shares a face with 1 Sr, edges with 3 Sr, and corners with 6 Tl and 3 Sr. Through its 6 Br, Sr1 shares a face with 1 Ag, edges with 3 Tl, and corners with 3 Ag and 6 Sr (Sr–Br–Sr 127 to 143°). Through its 6 Br, Sr2 shares a face with 1 Tl, edges with 3 Ag, and corners with 3 Tl and 6 Sr (Sr–Br–Sr 127 to 143°).", "The formation energy is relative to hcp Tl, fcc Ag, fcc Sr (ferromagnetic in r²SCAN+rVV10, unlike the real metal; the moments lower that metal by about 8 meV per Sr atom) and solid Br₂.", "No moments survive from a start with parallel spins.", "The band gap is indirect, from the zone-boundary point k = (0, 0.5, 1) to the zone-boundary point k = (0, 0, 1.5). The least direct gap lies at a point near k = (0.01, 0.11, 1.49). Here k is in the reciprocal axes of the conventional cell."], "on_the_method": {"known_error": "On compounds with a large volume per atom in our tests, it missed measured formation enthalpies by 0.06 eV per atom and volumes by 1.7% on average. Its competing phases and elements may have used any of our builds. Put on one zero, their energies agreed within 0.13 meV per atom in nine of ten, but about one magnetic run in fifty ended in another state."}}, "run_times": {"relaxation_and_ground_state": ["The learned potential PET-MAD, first guess at the structure, which DFT may not use (10 atoms): 9 s on 4 vCPUs (Intel Xeon).", "Our DFT code, r²SCAN+rVV10 single point, 2 runs (10 atoms): 8 s (25 k-points) and 16 s (3×3×3 k-mesh, spin-polarised) on 4 vCPUs (Intel Xeon).", "Our DFT code, r²SCAN+rVV10 relaxation (10 atoms, 3×3×3 k-mesh, 6 steps): 21 s on 4 vCPUs (Intel Xeon).", "Our DFT code, r²SCAN+rVV10 relaxation (10 atoms, 5×5×5 k-mesh, 2 steps): 14 s on 16 vCPUs (Intel Xeon).", "Our DFT code, r²SCAN+rVV10 single point with band energies, 2 runs (10 atoms, 3×3×3 k-mesh): 7 s (bands at 40 k-points) and 10 s (bands at 52 k-points) on 16 vCPUs (Intel Xeon).", "Our DFT code, r²SCAN+rVV10 single point with band energies (10 atoms, 3×3×3 k-mesh, bands at 30 k-points): 20 s on 4 vCPUs (Intel Xeon).", "Our DFT code, r²SCAN+rVV10+SOC single point with band energies, 2 runs (10 atoms, 25 k-points): 12 s (bands at 10 k-points) and 22 s (with a search for the band edges over many further k-points) on 16 vCPUs (Intel Xeon).", "Together these used 22 vCPU-minutes."]}}